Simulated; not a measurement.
{"formula": "Ag2TeSe2S", "space_group": "Cc", "property": "Seebeck coefficient against doping and temperature", "of": {"carriers": "holes"}, "method": {"name": "Boltzmann equation at a constant relaxation time, on r²SCAN's bands with spin–orbit coupling and without rVV10", "program": "The DFT code and BoltzTraP2 26.3.1", "known_error": "In our tests on 18 doped crystals with gaps under 1 eV in r²SCAN, it missed 76 measured coefficients by 24 μV/K in the median, and nine in ten by under 100."}, "notes": ["BoltzTraP2 interpolated the bands from 437 k-points that symmetry leaves distinct, and misses further points near the edges by about 3 meV.", "Each mass is that of one parabolic band with as many holes and the same conductivity or Seebeck coefficient. Those are of the holes alone, and count the undoped crystal's own among them.", "The values without an axis are for grains of all orientations side by side. In so low a symmetry the axes are the conductivity's principal ones, which are found anew at each doping and temperature.", "While one sign of carrier conducts, the coefficient depends on how the relaxation time changes with energy, and not on its length. The second set of values has scattering in proportion to the density of states, which in doped crystals missed measurements by more, nearly always falling short, and sometimes had the wrong sign.", "The highest power factor is sought among the dopings of 10¹⁷ to 10²¹ per cm³ that give the coefficient the carriers' own sign, and leave the Fermi level within 0.5 eV of the gap.", "Doping only moves the Fermi level in the static crystal's bands, which is crude at 10²¹ per cm³. Phonon drag and polarons are left out, and whether the crystal can be so doped or so heated isn't calculated.", "The remaining notes are on the crystal's structure and ground state.", "r²SCAN+rVV10 puts Cu's and Ag's filled d levels too high, so such a compound's gap is typically 0.6 to 1.1 eV too narrow, and can close."], "caution": "Some of these results are doubtful; see the notes after them.", "values": {"net_doping_per_cm3": [1e+18, 1e+19, 1e+20, 1e+21], "seebeck_coefficient_microvolt_per_K": {"300 K": [515, 325, 167, 53], "600 K": [632, 446, 257, 98], "900 K": [123, 450, 311, 134]}, "seebeck_coefficient_with_scattering_by_density_of_states_microvolt_per_K": {"300 K": [378, 192, 73, 4], "600 K": [509, 330, 156, 31], "900 K": [-18, 333, 217, 62]}, "seebeck_coefficient_by_axis_microvolt_per_K": {"best conducting": {"300 K": [511, 320, 156, 39], "600 K": [618, 428, 238, 77], "900 K": [197, 442, 288, 110]}, "second": {"300 K": [543, 353, 192, 70], "600 K": [658, 478, 287, 120], "900 K": [45, 460, 336, 152]}, "third": {"300 K": [494, 308, 174, 61], "600 K": [641, 459, 273, 112], "900 K": [85, 458, 330, 154]}}, "conductivity_over_relaxation_time_1e18_per_ohm_m_s": {"300 K": [0.046, 0.45, 4.0, 29], "600 K": [0.036, 0.35, 3.3, 25], "900 K": [0.12, 0.3, 2.6, 21]}, "conductivity_over_relaxation_time_by_axis_1e18_per_ohm_m_s": {"best conducting": {"300 K": [0.088, 0.86, 7.5, 43], "600 K": [0.061, 0.6, 5.6, 36], "900 K": [0.17, 0.46, 4.1, 29]}, "second": {"300 K": [0.029, 0.29, 2.9, 29], "600 K": [0.029, 0.29, 2.9, 26], "900 K": [0.13, 0.28, 2.5, 23]}, "third": {"300 K": [0.022, 0.2, 1.7, 15], "600 K": [0.016, 0.16, 1.5, 13], "900 K": [0.065, 0.15, 1.3, 11]}}, "undoped_seebeck_coefficient_microvolt_per_K": {"600 K": -38, "900 K": 0}, "undoped_seebeck_coefficient_with_scattering_by_density_of_states_microvolt_per_K": {"600 K": -225, "900 K": -115}, "undoped_seebeck_coefficient_by_axis_microvolt_per_K": {"best conducting": {"600 K": 128, "900 K": 84}, "second": {"600 K": -220, "900 K": -83}, "third": {"600 K": -110, "900 K": -39}}, "undoped_conductivity_over_relaxation_time_1e18_per_ohm_m_s": {"600 K": 0.0057, "900 K": 0.12}, "undoped_conductivity_over_relaxation_time_by_axis_1e18_per_ohm_m_s": {"best conducting": {"600 K": 0.008, "900 K": 0.16}, "second": {"600 K": 0.0062, "900 K": 0.13}, "third": {"600 K": 0.0029, "900 K": 0.065}}, "undoped_carriers_of_each_sign_per_cm3": {"600 K": 7.6e+16, "900 K": 2.1e+18}, "fermi_level_below_the_valence_band_top_eV": {"300 K": [-0.07, -0.01, 0.06, 0.21], "600 K": [-0.24, -0.12, 0.01, 0.19], "900 K": [-0.35, -0.25, -0.07, 0.15]}, "conductivity_mass_in_electron_masses": {"300 K": [0.61, 0.62, 0.7, 0.97], "600 K": [0.8, 0.81, 0.84, 1.1], "900 K": [1.0, 1.0, 1.1, 1.3]}, "seebeck_mass_in_electron_masses": {"300 K": [1.2, 1.2, 1.5, 1.8], "600 K": [1.6, 1.6, 1.7, 1.8], "900 K": [1.7, 1.7, 1.7, 1.7]}, "highest_power_factor_over_relaxation_time_1e10_W_per_m_K2_s": {"300 K": 12, "600 K": 29, "900 K": 40}, "doping_at_that_power_factor_per_cm3": {"300 K": 2e+20, "600 K": 4e+20, "900 K": 6e+20}, "seebeck_coefficient_at_that_power_factor_microvolt_per_K": {"300 K": 119, "600 K": 156, "900 K": 172}, "gap_of_these_bands_eV": 0.72}, "structure": {"cell": {"a": 6.983, "b": 11.809, "c": 7.485, "beta": 113.1}, "sites": [["Ag", "4a", 0, 0.0753, 0], ["Ag", "4a", 0.0238, 0.2635, 0.5099], ["Te", "4a", 0.4996, 0.0958, 0.4971], ["Se", "4a", 0.2488, 0.3889, 0.8168], ["Se", "4a", 0.2507, 0.0569, 0.7851], ["S", "4a", 0.2896, 0.2554, 0.3453]], "relaxed_in": "r²SCAN+rVV10", "starting_structure": "a calculated one from the Open Quantum Materials Database"}, "ground_state": {"method": "r²SCAN+rVV10", "program": "dft", "energy_above_hull_meV_per_atom": 3, "magnetic_order": "none"}, "notes_on_the_results": {"notes": ["The undoped crystal's own electrons and holes change the coefficient by 10 μV/K or more up to 10¹⁸ per cm³ at 600 K and up to 10¹⁹ at 900 K, and the second set's often at heavier doping and lower temperature too. Those values hang on the gap, and on giving electrons and holes the same relaxation time. r²SCAN usually makes a gap too narrow. HSE06 gives these bands a gap of 1.24 eV.", "The bands have a gap of 0.72 eV, against a gap of 0.76 eV without spin–orbit coupling.", "Within 0.3 eV of their top, the valence bands have maxima at Γ (one valley), at a point near k = (0, 0.89, 0) (2 valleys, in one spin–orbit branch, 0.06 eV lower) and at the zone-boundary point k = (0, 1, 0) (one valley, in one spin–orbit branch, 0.14 eV lower). Here k is in the reciprocal axes of the conventional cell. Valleys with a barrier of under 15 meV between them count as one. Where the coupling parts the spins, a valley that is named for a point may lie beside it.", "The undoped values hang on the gap, and the coefficient above all on the assumption that electrons and holes have the same relaxation time. At 600 K they hold only for a perfect crystal, since a real one's defects can outnumber so few carriers. At 300 K the gap is too wide for the sums to give them.", "The remaining notes are on the crystal's structure and ground state.", "The crystal's relaxation moved far from the starting structure."]}, "run_times": {"this_property": ["r²SCAN single point, 2 runs (12 atoms): 15 s (32 k-points) and 38 s (135 k-points) on 4 vCPUs (AMD EPYC).", "r²SCAN single point with band energies (12 atoms, 84 k-points, bands at 150 k-points): 37 s on 16 vCPUs (AMD EPYC).", "r²SCAN single point with band energies (12 atoms, 84 k-points, bands at 5 k-points): 35 s on 4 vCPUs (AMD EPYC).", "r²SCAN+SOC single point with band energies, 5 runs (12 atoms, 84 k-points): from 31 s (bands at 5 k-points) to 3.9 min (bands at 127 k-points) on 16 vCPUs, summing to 8.9 min.", "BoltzTraP2, band interpolation and Boltzmann transport (12 atoms, 18 bands, 437 irreducible k-points): 23 s on 4 vCPUs (Intel Xeon).", "BoltzTraP2, band interpolation and search for valleys (12 atoms, 18 bands, 437 irreducible k-points): 14 s on 4 vCPUs (Intel Xeon).", "Together these used 2.7 vCPU-hours."]}}